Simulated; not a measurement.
{"property": "how strain changes a hop's barrier", "host": "bixbyite Sc2O3", "formula": "Sc2O3", "defect": "an interstitial B", "symbol": "B_i", "method": "Plane-wave PAW DFT, in a supercell of 160 sites with one k-point away from Γ, Gaussian smearing of 0.01 eV and no symmetry, at 0 K and without vibrations, dispersion or spin–orbit coupling. The starts are the lowest form and the highest saddle of the lowest path for long-range travel that a search with elastic bands had found in r²SCAN, without strain and with an older build. r²SCAN relaxed the atoms to 0.005 eV/Å without strain, and to 0.01 at each strain of the series. The saddle, to twice those forces, came from a minimum-mode search that tested its curvature and order once but not its ends, and was mostly followed by relaxations across that mode and our own Newton steps along it. HSE06 and PBEsol each moved the atoms again, without strain. Each method has its own lattice and elastic constants, and its cutoff's middle is 570 eV in r²SCAN, 510 eV in HSE06 and 510 eV in PBEsol. Each relaxed cell was searched for lower electronic states. A strained one starts from the unstrained structure and magnetic order, so another form may come lower under strain. Dipoles come from the stress less the perfect supercell's, averaged over the defect's own symmetry. Charged formation energies have Kumagai and Oba's correction, with r²SCAN's static permittivity and its slope in the strain. Their dipoles take the band edge's own slope, in place of the program's estimated offset. A barrier is a plain difference of energies.", "known_error": "This kind missed its check against measurements. The main methods missed five measured migration volumes, all small, by 93% of their mean size on average. Only one was in a host with a gap, germanium, where r²SCAN has the right sign but over twice the size. No saddle's anisotropy was checked. A migration volume can depend on the supercell's size, mostly in oxides and Ge. In r²SCAN a larger supercell changed 13 of 77 migration volumes by over 10% and 0.5 Å³, with a median of 19% among those. Ten of them were among the 32 in oxides, and two among the five in Ge.", "definitions": "Strain and stress are positive in tension. The conventional cell's a lies along x and its b in the plane of x and y, and tensors are listed as xx, yy, zz, yz, xz and xy. The elastic dipole is minus the formation energy's slope in the strain, with the atoms' chemical potentials fixed. The relaxation volume is that energy's slope in the pressure, where 1 Å³ is 6.24 meV/GPa. It's the crystal's change of volume at a fixed number of sites. An atom's listed neighbours are only its nearest, and may leave out bonds that are over about a tenth longer. A charged defect's values depend on where its electrons go, and have the Fermi level tied to the valence band's top unless they name the conduction band. Where a strain splits either edge, dipoles and slopes take its mean. The barrier is the saddle's energy over the lowest form's, which needn't lie beside it, and leaves out the defect's formation. The migration dipole is the saddle's less the mean over the lowest form's orientations, and a positive migration volume means that pressure raises the barrier. Under biaxial strain the crystal is a film on the named plane with a free face, and under uniaxial stress a bar along the named direction with free sides, both by linear elasticity. Slopes are for the printed orientation under each equivalent plane or direction. The series takes at each sign the one that lowers the energy most, as if the defect could turn, and does so for the form and the saddle separately, so it gives the easiest copy of this hop, which needn't be enough for long-range travel. The barrier's slopes hold only while a strain splits the lowest form's orientations by less than kT.", "notes": ["Another form lay within 0.15 eV of the lowest, and could fall below it under strain.", "This charge needn't be the stable one at a given Fermi level."], "host_crystal": {"space_group": "Ia-3", "a_b_c_Å": {"r²SCAN": [9.834, 9.834, 9.834], "HSE06": [9.825, 9.825, 9.825], "PBEsol": [9.788, 9.788, 9.788]}, "volume_per_atom_Å3": {"r²SCAN": 11.89, "HSE06": 11.85, "PBEsol": 11.72}, "bulk_modulus_GPa": {"r²SCAN": 182, "HSE06": 182, "PBEsol": 179}, "elastic_constants_in_r²SCAN_GPa": {"C11": 288, "C12": 129, "C44": 93}, "band_gap_eV": {"r²SCAN": 4.44, "HSE06": 5.71, "PBEsol": 3.86}, "gap_under_pressure_meV_per_GPa": {"r²SCAN": 8.3, "HSE06": 8.1, "PBEsol": 6.1}}, "lowest_form": {"charge": 3, "net_spin_μB": 0, "structure_in_r²SCAN": {"point_group_within_0.1_Å": "1", "in_words": "One B lies between the sites, with 3 O at 1.37 to 1.38 Å. The host's other largest moves are O by 0.74 Å and Sc by 0.31 Å.", "nearest_atoms_Å": ["B 0.00 0.00 0.00", "O 0.69 -1.02 0.60", "O 0.49 0.58 -1.15", "O -1.09 0.58 0.61", "Sc -0.46 -0.77 2.40"]}, "Bader_charges_and_volumes_in_r²SCAN": "B +2.40 e and 1.4 Å³; the perfect host's O -1.40 e and 14.1 Å³; the perfect host's Sc +2.10 e and 8.6 Å³", "elastic_dipole_eV": {"r²SCAN": [14.0, 13.6, 12.5, -1.5, -1.0, -2.6], "HSE06": [14.1, 13.7, 12.7, -1.6, -1.2, -2.5], "PBEsol": [13.6, 13.4, 12.3, -1.5, -1.1, -2.4]}, "relaxation_volume_Å3": {"r²SCAN": 11.7, "HSE06": 11.8, "PBEsol": 11.7}, "relaxation_volume_with_the_Fermi_level_at_the_conduction_band_Å3": {"r²SCAN": 15.7, "HSE06": 15.7, "PBEsol": 14.6}}, "saddle": {"charge": 3, "net_spin_μB": 0, "structure_in_r²SCAN": {"point_group_within_0.1_Å": "1", "in_words": "One B lies between the sites, with 3 O at 1.43 to 1.45 Å and 1 Sc at 2.26 Å. One Sc has 3 O at 1.97 to 2.00 Å, 3 O at 2.24 to 2.34 Å and 1 B at 2.26 Å, and lies 0.69 Å from a site of Sc, which in the perfect crystal has 6 neighbours at a mean 2.12 Å. One O lies between the sites, with 1 B at 1.45 Å and 2 Sc at 2.11 to 2.24 Å. A site of O, which in the perfect crystal has 4 neighbours at a mean 2.12 Å, is empty, with 3 Sc at 2.14 to 2.35 Å and 1 Sc at 2.53 Å from its middle. The host's other largest moves are O by 0.47 Å and O by 0.44 Å.", "nearest_atoms_Å": ["O 0.46 0.00 -0.47", "Sc -1.13 -0.36 1.07", "B 0.01 1.28 0.02", "O -1.35 1.42 -0.39", "O 0.37 1.39 1.42", "O 0.58 3.11 -0.36", "O -2.09 -1.40 -0.30", "O 0.25 -1.36 2.09", "O -2.23 0.97 2.06", "Sc 1.74 0.14 -2.14", "Sc -0.81 -2.09 -1.85", "Sc 1.46 -2.59 0.82"]}, "Bader_charges_and_volumes_in_r²SCAN": "B +2.32 e and 1.6 Å³; Sc +2.03 e and 8.8 Å³; O -1.53 e and 14.1 Å³", "elastic_dipole_eV": {"r²SCAN": [15.0, 5.0, 11.9, -5.2, 0.7, 1.4], "HSE06": [15.6, 5.7, 12.2, -5.3, 0.7, 1.9], "PBEsol": [14.3, 5.0, 11.4, -4.9, 0.7, 1.3]}, "relaxation_volume_Å3": {"r²SCAN": 9.4, "HSE06": 9.8, "PBEsol": 9.1}, "relaxation_volume_with_the_Fermi_level_at_the_conduction_band_Å3": {"r²SCAN": 13.3, "HSE06": 13.7, "PBEsol": 12.1}}, "hop": {"largest_moves_between_its_ends": "O by (0.1, -1.0, -0.3) Å and Sc by (0.6, 0.6, -0.6) Å", "barrier_eV": {"r²SCAN": 2.24, "HSE06": 2.26, "PBEsol": 1.98}, "migration_dipole_eV": {"r²SCAN": [1.7, -8.3, -1.4, -5.2, 0.7, 1.4], "HSE06": [2.2, -7.8, -1.2, -5.3, 0.7, 1.9], "PBEsol": [1.2, -8.1, -1.7, -4.9, 0.7, 1.3]}, "migration_volume_Å3": {"r²SCAN": -2.3, "HSE06": -2.0, "PBEsol": -2.6}, "slopes_of_the_barrier": {"meV_per_%_of_biaxial_strain": {"(0 0 1)": {"r²SCAN": 53, "HSE06": 45, "PBEsol": 54}, "(0 1 0)": {"r²SCAN": -78, "HSE06": -77, "PBEsol": -70}, "(1 0 0)": {"r²SCAN": 112, "HSE06": 109, "PBEsol": 109}}, "meV_per_%_of_strain_under_uniaxial_stress": {"[1 1 0]": {"r²SCAN": 3, "HSE06": -6, "PBEsol": 4}, "[1 -1 0]": {"r²SCAN": 37, "HSE06": 40, "PBEsol": 37}, "[1 0 -1], [0 1 -1]": {"r²SCAN": -21, "HSE06": -22, "PBEsol": -19}, "[1 0 1]": {"r²SCAN": -39, "HSE06": -38, "PBEsol": -35}, "[0 1 1]": {"r²SCAN": 107, "HSE06": 107, "PBEsol": 102}}}, "classical_rates_with_an_assumed_prefactor_of_1e13_per_s": {"at_400_°C": {"log10_of_hops_per_s": {"r²SCAN": -3.8, "HSE06": -3.9, "PBEsol": -1.8}, "factor_at_1_GPa_of_pressure": {"r²SCAN": 1.3, "HSE06": 1.2, "PBEsol": 1.3}, "range_of_the_methods_in_decades": 2.0}}}, "agreement_of_the_methods": "Each of the defect's volumes and slopes has 3 methods. Of the 12 that aren't close to zero, they agree on every sign, and their range is a median 10% of the largest size.", "series_in_r²SCAN": {"hydrostatic_pressure": {"volume_change_%": [-1.5, 0.0, 1.5], "pressure_GPa": [2.83, 0.0, -2.64], "lowest_form": {"mean_distance_from_B_to_its_3_nearest_O_Å": [1.373, 1.374, 1.375]}, "saddle": {"mean_distance_from_B_to_its_3_nearest_O_Å": [1.443, 1.44, 1.437]}, "barrier_eV": [2.193, 2.24, 2.273]}, "biaxial_strain_on_(0 0 1)_unless_another_is_named": {"strain_%": [-2.0, -1.0, 0.0, 1.0, 2.0], "stress_GPa": [-6.42, -3.11, 0.0, 2.92, 5.64], "volume_change_per_unit_strain": 1.1, "lowest_form": {"plane": ["(1 0 0)", "(1 0 0)", null, "(0 0 1)", "(0 0 1)"], "mean_distance_from_B_to_its_3_nearest_O_Å": [1.372, 1.373, 1.374, 1.374, 1.375]}, "saddle": {"plane": ["(1 0 0)", "(1 0 0)", null, "(0 1 0)", "(0 1 0)"], "mean_distance_from_B_to_its_3_nearest_O_Å": [1.441, 1.44, 1.44, 1.437, 1.434]}, "barrier_eV": [1.999, 2.129, 2.24, 2.168, 2.076]}, "uniaxial_stress_along_[1 1 0]_unless_another_is_named": {"strain_%": [-1.0, 0.0, 1.0], "stress_GPa": [-2.34, 0.0, 2.25], "volume_change_per_unit_strain": 0.42, "lowest_form": {"direction": ["[1 1 0]", null, "[1 -1 0]"], "mean_distance_from_B_to_its_3_nearest_O_Å": [1.373, 1.374, 1.374]}, "saddle": {"direction": ["[0 1 1]", null, "[1 0 1]"], "mean_distance_from_B_to_its_3_nearest_O_Å": [1.441, 1.44, 1.438]}, "barrier_eV": [2.154, 2.24, 2.235]}}, "run_times": ["r²SCAN relaxation and search for lower states of the perfect supercell, in the DFT code (160 atoms): 311 s on 8 vCPUs (AMD EPYC).", "r²SCAN relaxation and search for lower states, in the DFT code (161 atoms): 332 s on 8 vCPUs (AMD EPYC).", "r²SCAN relaxations and searches for lower states under strain of the perfect supercell, in the DFT code, 8 runs (160 atoms): 551 to 1,122 s each on 8 vCPUs (AMD EPYC).", "r²SCAN relaxations and searches for lower states under strain, in the DFT code (161 atoms): 1,764 s on 8 vCPUs (AMD EPYC).", "r²SCAN saddle search and search for lower states, in the DFT code (161 atoms): 1,089 s on 8 vCPUs (AMD EPYC).", "r²SCAN saddle searches and searches for lower states under strain, in the DFT code (161 atoms): 2,849 s on 8 vCPUs (AMD EPYC).", "HSE06 relaxation and search for lower states of the perfect supercell, in the DFT code (160 atoms): 33 s on one H200.", "HSE06 relaxation and search for lower states, in the DFT code (161 atoms): 1,221 s on 16 vCPUs (AMD EPYC).", "HSE06 saddle search and search for lower states, in the DFT code (161 atoms): 1,229 s on 16 vCPUs (AMD EPYC).", "PBEsol relaxation and search for lower states of the perfect supercell, in the DFT code (160 atoms): 114 s on 8 vCPUs (AMD EPYC).", "PBEsol relaxation and search for lower states, in the DFT code (161 atoms): 631 s on 8 vCPUs (Intel Xeon).", "PBEsol saddle search and search for lower states, in the DFT code (161 atoms): 824 s on 8 vCPUs (Intel Xeon)."]}